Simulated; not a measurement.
{"series": "Wet etching of Ge(SiH₃)₂F–H, with 3 further water molecules", "what_changes": "the etchant", "about": "These values are gathered from the members' own records, and the series may have further members that aren't given here. A pair of members is compared in the methods that have both. The methods disagree on it if two put it in opposite orders, each by more than any stated margin, and it's otherwise too close to tell if one is within that margin. Signs are counted likewise. A percentage is null where the mean size is within the margin. Agreement between methods doesn't show that they're right.", "quantities": [{"quantity": "the free-energy barrier at 25 °C, in kJ/mol, as the largest rise from the separate reactants, their complex or an intermediate", "methods_and_checks": ["Each cluster is a free molecule, whose name gives the bond that breaks after a dash, or as atoms 1 and 2 of its SMILES, and one step's rate isn't a film's etch rate. The functionals' values are def2-TZVPD single points by PySCF 2.15.1, in SMD water unless another continuum is named, on B3LYP-D4's structures, which a learned potential proposed, and with B3LYP-D4's vibrations. Any CCSD(T) is Psi4 1.11's DLPNO, with MP2's correction to the basis limit and ωB97M-V's solvation. The separate reactants are the cluster alone, and the etchant with its waters, each at 1 mol/L but for water, which is pure. Every method's barrier is along the path whose top is the lowest found by ωB97M-V, though it may start from a minimum beside that path, and every method's highest free energy is on that same path, which needn't be the lowest by the other methods. These calculations missed their check against measurements. ωB97M-V's barriers are 13 kJ/mol (17%) off on average for molecules in water, and order 49 of 53 clearly different pairs rightly, but its differences are about as far off as the measured ones are large. Against films' etch rates it's 27 kJ/mol (30%) off for Si, Ge and their compounds, and 44 (54%) too low for metals' oxides. It orders only 24 of 35 clear pairs of films rightly, and wrongly makes nitride faster than silica in dilute HF, and Ge slower than Si in H₂O₂.", {"for": ["OH⁻"], "about": "Water's own path also runs in such a bath, so a barrier above water's doesn't mean that this etchant slows the step."}, {"for": ["H₂O₂, as an oxidant", "HO₂⁻, as an oxidant", "peracetic acid, as an oxidant"], "about": "In our oxidations by peroxides, ωB97M-V is on average 14 kJ/mol (about 12% of the barrier) above CCSD(T) at 100 highest saddles whose O–O is over 1.7 Å, by up to 49, but on average level with it at 292 shorter ones. So a barrier with a long O–O is probably too high, and its choice between two mechanisms with unlike O–O lengths is unreliable."}, {"for": ["H₂O₂, as an oxidant", "HO₂⁻, as an oxidant", "peracetic acid, as an oxidant"], "about": "The products' complex is the lowest oxidised form that was found, which may lie further steps beyond the last saddle."}], "members": [{"member": "water", "note": "Associative.", "ωB97M-V": 135.5, "PBE0-D3(BJ)": 121.9, "r²SCAN-D4": 108.9, "LC-ωPBE-D3(BJ)": 134.5, "ωB97M-V in C-PCM": 144.7}, {"member": "OH⁻", "note": "Associative.", "ωB97M-V": 103.7, "PBE0-D3(BJ)": 88.4, "r²SCAN-D4": 80.9, "LC-ωPBE-D3(BJ)": 104.2, "ωB97M-V in C-PCM": 100.0}, {"member": "HF", "note": "Associative.", "ωB97M-V": 122.7, "PBE0-D3(BJ)": 115.3, "r²SCAN-D4": 101.8, "LC-ωPBE-D3(BJ)": 127.3, "ωB97M-V in C-PCM": 129.7}, {"member": "HF₂⁻", "note": "Direct.", "ωB97M-V": 125.0, "PBE0-D3(BJ)": 127.2, "r²SCAN-D4": 109.6, "LC-ωPBE-D3(BJ)": 135.0, "ωB97M-V in C-PCM": 127.3}, {"member": "H₂O₂, as an oxidant", "note": "Oxidation in several steps. Its record lists a doubt.", "ωB97M-V": 141.3, "PBE0-D3(BJ)": 128.9, "LC-ωPBE-D3(BJ)": 162.2, "ωB97M-V in C-PCM": 142.8}, {"member": "HO₂⁻, as an oxidant", "note": "Oxidation in several steps.", "ωB97M-V": 117.6, "PBE0-D3(BJ)": 100.9, "r²SCAN-D4": 71.6, "LC-ωPBE-D3(BJ)": 139.5, "ωB97M-V in C-PCM": 114.8}, {"member": "peracetic acid, as an oxidant", "note": "Oxidation in several steps. Its record lists a doubt.", "ωB97M-V": 125.6, "PBE0-D3(BJ)": 99.8, "r²SCAN-D4": 60.9, "LC-ωPBE-D3(BJ)": 148.8, "ωB97M-V in C-PCM": 130.8}]}, {"quantity": "the path's highest free energy above the separate reactants at 25 °C, in kJ/mol", "methods_and_checks": ["Each cluster is a free molecule, whose name gives the bond that breaks after a dash, or as atoms 1 and 2 of its SMILES, and one step's rate isn't a film's etch rate. The functionals' values are def2-TZVPD single points by PySCF 2.15.1, in SMD water unless another continuum is named, on B3LYP-D4's structures, which a learned potential proposed, and with B3LYP-D4's vibrations. Any CCSD(T) is Psi4 1.11's DLPNO, with MP2's correction to the basis limit and ωB97M-V's solvation. The separate reactants are the cluster alone, and the etchant with its waters, each at 1 mol/L but for water, which is pure. Every method's barrier is along the path whose top is the lowest found by ωB97M-V, though it may start from a minimum beside that path, and every method's highest free energy is on that same path, which needn't be the lowest by the other methods. These calculations missed their check against measurements. ωB97M-V's barriers are 13 kJ/mol (17%) off on average for molecules in water, and order 49 of 53 clearly different pairs rightly, but its differences are about as far off as the measured ones are large. Against films' etch rates it's 27 kJ/mol (30%) off for Si, Ge and their compounds, and 44 (54%) too low for metals' oxides. It orders only 24 of 35 clear pairs of films rightly, and wrongly makes nitride faster than silica in dilute HF, and Ge slower than Si in H₂O₂.", {"for": ["OH⁻"], "about": "Water's own path also runs in such a bath, so a barrier above water's doesn't mean that this etchant slows the step."}, {"for": ["H₂O₂, as an oxidant", "HO₂⁻, as an oxidant", "peracetic acid, as an oxidant"], "about": "In our oxidations by peroxides, ωB97M-V is on average 14 kJ/mol (about 12% of the barrier) above CCSD(T) at 100 highest saddles whose O–O is over 1.7 Å, by up to 49, but on average level with it at 292 shorter ones. So a barrier with a long O–O is probably too high, and its choice between two mechanisms with unlike O–O lengths is unreliable."}, {"for": ["H₂O₂, as an oxidant", "HO₂⁻, as an oxidant", "peracetic acid, as an oxidant"], "about": "The products' complex is the lowest oxidised form that was found, which may lie further steps beyond the last saddle."}], "members": [{"member": "water", "ωB97M-V": 135.5, "PBE0-D3(BJ)": 121.9, "r²SCAN-D4": 108.9, "LC-ωPBE-D3(BJ)": 134.5, "ωB97M-V in C-PCM": 144.7}, {"member": "OH⁻", "ωB97M-V": 93.0, "PBE0-D3(BJ)": 86.4, "r²SCAN-D4": 72.8, "LC-ωPBE-D3(BJ)": 98.6, "ωB97M-V in C-PCM": 85.1}, {"member": "HF", "ωB97M-V": 122.7, "PBE0-D3(BJ)": 115.3, "r²SCAN-D4": 101.8, "LC-ωPBE-D3(BJ)": 127.3, "ωB97M-V in C-PCM": 129.7}, {"member": "HF₂⁻", "ωB97M-V": 125.0, "PBE0-D3(BJ)": 127.2, "r²SCAN-D4": 109.6, "LC-ωPBE-D3(BJ)": 135.0, "ωB97M-V in C-PCM": 127.3}, {"member": "H₂O₂, as an oxidant", "ωB97M-V": 141.3, "PBE0-D3(BJ)": 128.9, "LC-ωPBE-D3(BJ)": 162.2, "ωB97M-V in C-PCM": 142.8}, {"member": "HO₂⁻, as an oxidant", "ωB97M-V": 111.7, "PBE0-D3(BJ)": 100.9, "r²SCAN-D4": 65.7, "LC-ωPBE-D3(BJ)": 139.5, "ωB97M-V in C-PCM": 102.4}, {"member": "peracetic acid, as an oxidant", "ωB97M-V": 125.6, "PBE0-D3(BJ)": 99.8, "r²SCAN-D4": 60.9, "LC-ωPBE-D3(BJ)": 148.8, "ωB97M-V in C-PCM": 130.8}]}, {"quantity": "the free energy of the whole reaction with the neutral reagent, between separate molecules with no explicit water at 25 °C, in kJ/mol", "methods_and_checks": ["Each cluster is a free molecule, whose name gives the bond that breaks after a dash, or as atoms 1 and 2 of its SMILES, and one step's rate isn't a film's etch rate. The functionals' values are def2-TZVPD single points by PySCF 2.15.1, in SMD water unless another continuum is named, on B3LYP-D4's structures, which a learned potential proposed, and with B3LYP-D4's vibrations. Any CCSD(T) is Psi4 1.11's DLPNO, with MP2's correction to the basis limit and ωB97M-V's solvation. The separate reactants are the cluster alone, and the etchant with its waters, each at 1 mol/L but for water, which is pure.", "Against eight measured equilibria, ωB97M-V's net reactions are 28 kJ/mol (109%) too favourable for the four in which HF replaces a borate's OH, and 6 (47%) off on average for the rest.", {"for": ["HF"], "about": "Against the NBS tables (Wagman et al., J. Phys. Chem. Ref. Data 11, Suppl. 2, 1982), ωB97M-V in SMD hydrates a lone HF 14 kJ/mol (43%) too weakly, and a water 4 kJ/mol (16%) too strongly, which by itself makes the side with HF too high."}], "members": [{"member": "water", "ωB97M-V": -14.7, "PBE0-D3(BJ)": -8.6, "r²SCAN-D4": -20.9, "LC-ωPBE-D3(BJ)": -10.0, "CCSD(T)": -11.8, "ωB97M-V in C-PCM": -20.2}, {"member": "HF", "ωB97M-V": -42.7, "PBE0-D3(BJ)": -34.0, "r²SCAN-D4": -49.5, "LC-ωPBE-D3(BJ)": -36.3, "CCSD(T)": -35.6, "ωB97M-V in C-PCM": -45.7}, {"member": "H₂O₂, as an oxidant", "ωB97M-V": -372.3, "PBE0-D3(BJ)": -366.9, "r²SCAN-D4": -370.1, "LC-ωPBE-D3(BJ)": -372.0, "CCSD(T)": -382.2, "ωB97M-V in C-PCM": -367.8}, {"member": "peracetic acid, as an oxidant", "ωB97M-V": -375.6, "PBE0-D3(BJ)": -367.9, "r²SCAN-D4": -363.9, "LC-ωPBE-D3(BJ)": -376.4, "CCSD(T)": -382.8, "ωB97M-V in C-PCM": -369.2}], "agreement": {"margin": 4.0, "all methods": {"on_each_member's_sign": {"agree": 4, "disagree": 0}, "on_each_pair's_order": {"agree": 5, "disagree": 1}}, "PBE0-D3(BJ) against ωB97M-V": {"on_each_member's_sign": {"agree": 4, "disagree": 0}, "on_each_pair's_order": {"agree": 5, "disagree": 0, "too_close_to_tell": 1}, "mean_difference": 6.98, "mean_absolute_difference_as_percent_of_the_mean_size": 3.5, "mean_absolute_difference_in_changes_between_members_as_percent_of_their_mean_size": 0.8}, "r²SCAN-D4 against ωB97M-V": {"on_each_member's_sign": {"agree": 4, "disagree": 0}, "on_each_pair's_order": {"agree": 5, "disagree": 0, "too_close_to_tell": 1}, "mean_difference": 0.225, "mean_absolute_difference_as_percent_of_the_mean_size": 3.3, "mean_absolute_difference_in_changes_between_members_as_percent_of_their_mean_size": 4.5}, "LC-ωPBE-D3(BJ) against ωB97M-V": {"on_each_member's_sign": {"agree": 4, "disagree": 0}, "on_each_pair's_order": {"agree": 5, "disagree": 0, "too_close_to_tell": 1}, "mean_difference": 2.65, "mean_absolute_difference_as_percent_of_the_mean_size": 1.5, "mean_absolute_difference_in_changes_between_members_as_percent_of_their_mean_size": 1.8}, "CCSD(T) against ωB97M-V": {"on_each_member's_sign": {"agree": 4, "disagree": 0}, "on_each_pair's_order": {"agree": 5, "disagree": 0, "too_close_to_tell": 1}, "mean_difference": -1.77, "mean_absolute_difference_as_percent_of_the_mean_size": 3.4, "mean_absolute_difference_in_changes_between_members_as_percent_of_their_mean_size": 4.3}, "ωB97M-V in C-PCM against ωB97M-V": {"on_each_member's_sign": {"agree": 4, "disagree": 0}, "on_each_pair's_order": {"agree": 5, "disagree": 0, "too_close_to_tell": 1}, "mean_difference": 0.6, "mean_absolute_difference_as_percent_of_the_mean_size": 2.4, "mean_absolute_difference_in_changes_between_members_as_percent_of_their_mean_size": 3.1}}}]}